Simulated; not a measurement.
{"formula": "Dy(SeO3)Cl", "space_group": "Pnma", "property": "vacancy", "of": {"defect": "Se vacancy", "charge": 0}, "method": {"name": "r²SCAN supercell, relaxed in a fixed cell", "program": "our DFT code", "known_error": "In 25 pure metals the vacancy's energy was 0.3 eV from the measured one on average and up to 1.1 eV off, and five vacancies other than O's in compounds with a gap were 0.2 to 1.1 eV too low; no alloy or metallic compound was checked, and of magnetic compounds only two oxides, whose O vacancies were 0.3 and 0.9 eV too high."}, "notes": ["It is in a supercell of 72 atoms that repeats every 10.1 Å.", "The 4f electrons of Dy are held in the core, so a vacancy's electrons or holes can't change their number here. If they do in the real crystal, the vacancy takes less energy.", "In the compound the chemical potential of Se is at most its element's, and wherever it is lower, the vacancy costs less by as much.", "Only the neutral defect was calculated, though in a crystal with a gap a charged one may cost less.", "The remaining notes are on the crystal's structure and ground state.", "Dy is calculated as trivalent, with its 4f electrons held in the core, so their moment and levels are left out. Its PAW file is pslibrary's, regenerated with an added f projector that was set by agreement with VASP.", "The gap in r²SCAN is usually too narrow, but the 4f levels that are left out, above all Pr's and Tb's, can really lie inside a wide gap, and make the real one narrower still."], "caution": "Some of these results are doubtful; see the notes after them.", "structure": {"cell": {"a": 7.286, "b": 6.938, "c": 8.79}, "sites": [["Dy", "4c", 0.1035, 0.25, 0.0385], ["Se", "4c", 0.2113, 0.25, 0.6323], ["Cl", "4c", 0.436, 0.25, 0.1846], ["O", "4c", 0.2504, 0.25, 0.8198], ["O", "8d", 0.1407, 0.573, 0.0691]], "relaxed_in": "r²SCAN", "starting_structure": "a calculated one from the Materials Project"}, "values": {"formation_energy_with_its_atom_put_in_its_element_eV": 5.74, "element_as": "trigonal Se (space group P3_121)", "change_of_net_moment_without_4f_moments_muB": 0.0}, "ground_state": {"method": "r²SCAN", "program": "our DFT code", "energy_above_hull_meV_per_atom": 0, "magnetic_order_without_4f_moments": "none"}, "notes_on_the_results": {"notes": ["With no atom moved, it would take 11.94 eV in a run without spin, and perhaps far less with spin.", "Relaxing moves the nearest atoms: 3 O by 0.02 to 1.24 Å inwards. That counts only the distance from the site, and the whole move is up to 1.66 Å. The distances that shorten by 0.4 Å or more, to under 3.6 Å, are 2 O–O from 2.64 to 1.44 Å, 1 Dy–O from 4.07 to 2.85 Å and 2 Dy–O from 4.39 to 3.59 Å.", "The crystal's gap in r²SCAN is 5.00 eV, and the vacancy leaves 2.0 electrons in it, about 1.7 eV above the valence band.", "A learned potential (PET-OMat) gave DFT its first guess. It also pushed the atoms around this vacancy to look for other minima, and the lowest that it reached in that way led DFT to a higher form. From the undistorted crystal, DFT reached the same energy. Four further starting structures for DFT had a new bond between two of the vacancy's anions, or one anion moved into the empty site. Those gave no clearly lower form. Also relaxed: the same site from a pushed guess, 0.39 eV higher (its largest move is O's 1.50 Å, its shortest new contact is O–O at 1.40 Å and its highest filled level lies about 1.8 eV above the valence band)."]}, "run_times": {"this_property": ["The learned potential PET-OMat, relaxations of a supercell with a vacancy (71 atoms, 1 defect position): 95 s on 16 vCPUs (AMD EPYC).", "Our DFT code, r²SCAN relaxation in a fixed cell, 8 runs (6 k-points): from 34 s (72 atoms, 5 steps) to 80 s (71 atoms, 15 steps) on 16 vCPUs (AMD EPYC), summing to 7.2 min.", "Our DFT code, r²SCAN single point, 16 runs (71 atoms): from 26 s (6 k-points) to 47 s (6 k-points, spin-polarised) on 16 vCPUs (AMD EPYC), summing to 11 min.", "Our DFT code, r²SCAN single point, 2 runs (24 atoms): 16 s (18 k-points) and 34 s (54 k-points) on 4 vCPUs (AMD EPYC).", "Together these used 5.2 vCPU-hours.", "Its runs, timed or not, include those on the perfect crystal, but not any shared ones behind its element's energy."]}}